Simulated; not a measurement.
{"formula": "Ti5Al3", "space_group": "Cmmm", "property": "plasma frequency and Fermi velocity", "method": {"name": "r²SCAN", "program": "The DFT code and BoltzTraP2 26.3.1", "known_error": "In our tests on 28 metals, its plasma frequencies missed the measured ones by 13% in the median and were mostly too high, most of all in the magnets Fe and FeSn, at 1.7 and 2.6 times the measured."}, "notes": ["BoltzTraP2 interpolated the bands from 942 irreducible k-points. The sums over the Fermi surface are at 300 K, without spin–orbit coupling. The plasma frequency is Drude's, unscreened. All electrons are taken to have one mean free path λ, which isn't calculated. Correlations that make electrons heavier are left out.", "These are the figures of the magnetic order that is given, and can change much with that order."], "caution": "The crystal's structure or ground state is in some doubt; see the notes after the results.", "structure": {"cell": {"a": 7.872, "b": 8.316, "c": 4.002}, "sites": [["Ti", "2a", 0, 0, 0], ["Ti", "4e", 0.25, 0.25, 0], ["Ti", "4j", 0, 0.235, 0.5], ["Al", "2b", 0.5, 0, 0], ["Al", "4h", 0.2572, 0, 0.5]], "relaxed_in": "r²SCAN", "starting_structure": "a calculated one from the Alexandria database"}, "values": {"plasma_frequency_eV": 2.41, "rms_fermi_velocity_1e5_m_per_s": 2.32, "resistivity_times_mean_free_path_1e-16_ohm_m2": 20.9, "lowest_plasma_frequency_eV": 2.13, "highest_plasma_frequency_eV": 2.59, "resistivity_times_mean_free_path_along_best_axis_1e-16_ohm_m2": 18.3, "resistivity_times_mean_free_path_along_worst_axis_1e-16_ohm_m2": 25.9}, "ground_state": {"method": "r²SCAN", "program": "dft", "energy_above_hull_meV_per_atom": 43, "magnetic_order": "antiferromagnetic", "kind_of_order_is_decided_in_this_method": false}, "notes_on_the_results": {"notes": ["The plasma frequency is 2.59 eV along a, 2.48 along c and 2.13 along b, with a root mean square of 2.41. On their own k-mesh, these sums have 0.67 states per eV and atom at the Fermi level.", "The resistivity times λ is 18.3 × 10⁻¹⁶ Ω m² along a, 19.9 along c and 25.9 along b, with a harmonic mean of 20.9.", "The remaining notes are on the crystal's structure and ground state.", "The magnetic order is undecided, since the lowest states are too close to rank with confidence. Only some starts reach its moments, and DFT often gives such a metal moments that the real one lacks, so this one's may not be real."]}, "run_times": {"this_property": ["r²SCAN single point with band energies, 8 runs (16 atoms, 400 k-points, spin-polarised): from 30 s (bands at 62 k-points) to 66 s (bands at 471 k-points) on 16 vCPUs (AMD EPYC), summing to 6.6 min.", "BoltzTraP2, band interpolation and Boltzmann transport, 4 runs (16 atoms): from 5 s (18 bands, 62 irreducible k-points) to 11 s (20 bands, 942 irreducible k-points) on 4 vCPUs (AMD EPYC), summing to 28 s.", "Together these used 1.8 vCPU-hours."]}}